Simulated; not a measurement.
{"formula": "LiZnP", "space_group": "F-43m", "property": "an insulator's optical gap, which is its quasiparticle gap less the exciton's binding", "method": {"name": "G₀W₀ with the Wannier–Mott model, starting from the crystal as relaxed in r²SCAN", "program": "dft", "as_run": ["Optical gap by G₀W₀, with the Wannier–Mott model in place of the Bethe–Salpeter equation, in the DFT code, from r²SCAN's states on its structure from r²SCAN. Spin–orbit coupling, phonons and the ions' screening are left out."], "by_quantity": ["optical gap: G₀W₀ and the Wannier–Mott model, for the lowest exciton, which may be dark or indirect; estimated for the indirect exciton, with the direct one at 2.63 eV, and with the binding by the Wannier–Mott model"], "in_general": "The lowest singlet exciton's binding energy is taken off G₀W₀'s gap from r²SCAN, which copper can make 1 eV too low. Spin–orbit coupling, phonons and the ions' screening are left out. The result missed 45 measured optical gaps above 3 eV by 0.4 eV on average, against HSE06's 0.8. It was 0.3 eV too high in d⁰ and f⁰ oxides under 5 eV, probably partly because our basis is incomplete, and averaged 0.3 too low above 5 eV. The DFT code calculates the quasiparticle levels and solves the equation. Our own scripts extrapolate both in k-points and basis, subtract the binding from the gap, and use the Wannier–Mott formula for an exciton that is too wide.", "caveats": ["No parameter was fitted to measurement, but r²SCAN is G₀W₀'s usual start here because it came nearest to measured gaps in tests, which may have included this crystal."]}, "notes": ["Optical gap by G₀W₀, with the Wannier–Mott model in place of the Bethe–Salpeter equation, in the DFT code, from r²SCAN's states on its structure from r²SCAN. Spin–orbit coupling, phonons and the ions' screening are left out."], "values": {"optical_gap_by_G₀W₀_and_the_Wannier–Mott_model_in_eV": "2.06 (estimated for the indirect exciton, with the direct one at 2.63 eV, and with the binding by the Wannier–Mott model)", "energy_of_the_lowest_direct_exciton_by_G₀W₀_and_the_Wannier–Mott_model_in_eV": 2.63, "excess_of_the_least_direct_gap_over_the_band_gap_by_G₀W₀_before_the_exciton_in_eV": 0.56, "binding_energy_of_the_exciton_that_the_optical_gap_counts_in_eV": "0.02 (by the Wannier–Mott model)", "band_gap_by_G₀W₀_before_the_exciton_in_eV": 2.08, "is_found_to_have_a_dark_or_weak_lowest_exciton_with_no_bright_line_within_0.4_eV_(counted_as_no_if_its_brightness_isn't_calculated)": false}, "structure": {"cell": {"a": 5.705}, "sites": [["Li", "4a", 0, 0, 0], ["Zn", "4b", 0.5, 0.5, 0.5], ["P", "4c", 0.25, 0.25, 0.25]], "relaxed_in": "r²SCAN", "starting_structure": "a measured one from the Crystallography Open Database"}, "notes_on_the_results": {"notes": ["Band gap by G₀W₀: 2.08 eV, indirect, from Γ to X. The least direct gap is 2.65 eV, at Γ.", "The bands' curvature at r²SCAN's least direct gap suggests an exciton with a radius of 44 Å, too wide for the equation's k-meshes, so the equation wasn't tried. The Wannier–Mott model stands in, with r²SCAN's masses and an electronic permittivity of 8.77 by perturbation theory. It gives a binding energy of 0.02 eV. The exciton's brightness isn't calculated.", "Optical gap: 2.06 eV, with a numerical error of about 0.06 eV. That is an estimate of the indirect exciton's energy. Only the direct exciton is calculated, which lies at 2.63 eV, and the indirect one is taken to be bound as strongly. Light makes an indirect exciton only with a phonon, so absorption begins weakly."], "on_the_method": {"caveats": ["The bands' curvature at r²SCAN's least direct gap suggests an exciton with a radius of 44 Å, too wide for the equation's k-meshes, so the equation wasn't tried. The Wannier–Mott model stands in, with r²SCAN's masses and an electronic permittivity of 8.77 by perturbation theory. It gives a binding energy of 0.02 eV.", "Optical gap: 2.06 eV, with a numerical error of about 0.06 eV. That is an estimate of the indirect exciton's energy."], "uncertainty_of_the_calculation": {"optical gap": "0.06 eV"}}}, "run_times": {"this_calculation": ["G₀W₀@r²SCAN quasiparticle energies with their ground state, 7 runs (3 atoms): from 4 s (4×4×4 k-mesh, 115 bands, 100 eV screening cutoff) to 16 s (2×2×2 k-mesh, 1,563 bands, 600 eV screening cutoff) on 4 vCPUs (AMD EPYC), summing to 55 s.", "r²SCAN single point with band energies, 3 runs (3 atoms): from 3 s (6×6×6 k-mesh, bands at 9 k-points) to 4 s (9×9×9 k-mesh, bands at 53 k-points) on 4 vCPUs (AMD EPYC), summing to 10 s.", "r²SCAN DFPT permittivity and Born charges with their ground state (3 atoms, 8×8×8 k-mesh, 8×8×8 k-mesh for the field's response in a reduced basis, 12×12×12 k-mesh for the sum of the electric susceptibility): 18 s on 4 vCPUs (AMD EPYC).", "Together these used 5.5 vCPU-minutes."]}}